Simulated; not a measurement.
{"formula": "C12H12CoN8", "space_group": "P2_1/c", "property": "effective masses", "method": {"name": "r²SCAN+rVV10 without spin–orbit coupling or phonons, as the bare bands' conductivity masses, averaged over each edge's carriers at 300 K", "program": "The DFT code and BoltzTraP2 26.3.1"}, "notes": ["A carrier's mass is the harmonic mean over directions.", "The distance to the next band is the least at one k-point, among the states within 0.1 eV of the edge.", "The moments are held in their order, which a real crystal may have lost at 300 K. Another order, even of nearly the same energy, can halve or double a heavy mass.", "Values are capped at 50 mₑ. A heavier mass is only rough, and the interpolation's noise can make it far too light.", "The remaining notes are on the crystal's structure and ground state.", "r²SCAN makes azides too stable beside N₂. So an azide can seem stable though the real one would release energy by giving off N₂.", "Without a U, the gap in r²SCAN+rVV10 of a compound with moments on an open d shell can be several times too narrow.", "r²SCAN+rVV10 can choose the wrong magnetic order, or give one to a crystal that really has none."], "caution": "Some of these results are doubtful; see the notes after them.", "structure": {"cell": {"a": 11.392, "b": 5.379, "c": 10.294, "beta": 108.43}, "sites": [["Co", "2a", 0, 0, 0], ["C", "4e", 0.2596, 0.171, 0.1946], ["C", "4e", 0.291, 0.1755, 0.8093], ["C", "4e", 0.325, 0.5505, 0.7007], ["C", "4e", 0.385, 0.2583, 0.4272], ["C", "4e", 0.4191, 0.6146, 0.8188], ["C", "4e", 0.4509, 0.0357, 0.4365], ["N", "4e", 0.0507, 0.7234, 0.675], ["N", "4e", 0.073, 0.7327, 0.7938], ["N", "4e", 0.0994, 0.7452, 0.4136], ["N", "4e", 0.1622, 0.2366, 0.0747], ["H", "4e", 0.1318, 0.0864, 0.5802], ["H", "4e", 0.1912, 0.2307, -0.0093], ["H", "4e", 0.2441, -0.0008, 0.8052], ["H", "4e", 0.301, 0.6738, 0.6127], ["H", "4e", 0.4074, 0.114, 0.0128], ["H", "4e", 0.4678, 0.7869, 0.8175]], "relaxed_in": "r²SCAN+rVV10", "starting_structure": "a measured one from the Crystallography Open Database"}, "values": {"electron_mass_mₑ": 20, "electron_masses_by_direction_mₑ": {"along c": 11, "along b": 16, "normal to the bc plane": "over 50"}, "electron_density_of_states_mass_mₑ": 9.4, "effective_density_of_conduction_states_at_300_K_per_cm3": 7.3e+20, "distance_to_the_next_conduction_band_of_its_spin_eV": 0.0, "hole_mass_mₑ": 2.2, "hole_masses_by_direction_mₑ": {"along c": 0.99, "along b": 3.0, "normal to the bc plane": "over 50"}, "hole_density_of_states_mass_mₑ": 3.8, "effective_density_of_valence_states_at_300_K_per_cm3": 1.8e+20, "distance_to_the_next_valence_band_of_its_spin_eV": 0.0}, "ground_state": {"method": "r²SCAN+rVV10", "program": "dft", "energy_above_hull_meV_per_atom": 241, "magnetic_order": "antiferromagnetic"}, "notes_on_the_results": {"notes": ["Electrons: 11.2 mₑ along c, 15.8 along b and over 20000 normal to the bc plane, with a harmonic mean of 19.6. Their density-of-states mass, with all bands and valleys, is 9.44 mₑ. Two bands of one spin meet at the edge, to within 5 meV.", "Holes: 0.99 mₑ along c, 3.01 along b and over 170 normal to the bc plane, with a harmonic mean of 2.22. Their density-of-states mass, with all bands and valleys, is 3.78 mₑ. Two bands of one spin meet at the edge, to within 5 meV.", "The gap of these bands, 1.26 eV, is well under HSE06's, 3.48, but HSE06 can overstate the gaps of such compounds, so either may be the nearer.", "The magnetic cell is twice as large as the crystal's primitive cell. That folds the bands, so the next band can be the same one, brought from another wavevector.", "The remaining notes are on the crystal's structure and ground state.", "Its volume ends 6% smaller than in the measured structure from which it began.", "Against the structure on which the magnetic orders were first compared, the lowest one's relaxation strains the crystal by up to 1.3% and shifts atoms by up to 0.09 Å."], "on_the_method": {"known_error": "We have no test on magnets or on bands as narrow as its electrons', whose masses depend strongly on the functional, and whose real carriers often hop as small polarons."}}, "run_times": {"this_property": ["r²SCAN+rVV10 single point with band energies, 7 runs (132 atoms, 40 k-points, spin-polarised): from 77 s (bands at 14 k-points) to 9.5 min (bands at 320 k-points) on 16 vCPUs (AMD EPYC), summing to 34 min.", "BoltzTraP2, band interpolation and Boltzmann transport (132 atoms, 16 bands, 390 irreducible k-points): 10 s on 4 vCPUs (AMD EPYC).", "Together these used 9.1 vCPU-hours."]}}